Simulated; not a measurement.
{"material": "amorphous Nb₃₉Ti₃₄Hf₂₇ oxide", "family": "optical oxide films and glasses", "design": {"base": "Ti", "second": "Nb", "second_percent": 39, "third": "Hf", "third_percent": 27, "fourth": null, "fourth_percent": 0}, "nominal_atomic_percent": {"Hf": 8.45, "Nb": 12.21, "O": 68.7, "Ti": 10.64}, "method": "One cell of this glass, which learned potentials quenched from the melt and DFT then relaxed. One cell's values scatter about the glass's. Springs kept the hot anions from pairing. So fast a quench leaves more disorder than a real glass has, and the composition may really crystallise or unmix. VASP then calculated the cells in r²SCAN+rVV10 at one k-point, without spin. A cell counts as relaxed if no force is over 0.15 eV/Å. A learned potential proposes how the ions follow a strain or a field, and directions in which it slides are pinned. That can leave one cell's modulus a fifth too high. The moduli are Voigt's averages, an upper bound. Neighbours are counted within 1.32 times the cation's usual distance to its three nearest anions, and their means are over the cations. The mean bond length averages each kind of bond's median. The formation energy is from the elements' crystals and molecules, whose runs had their own cutoff and k-meshes, with no correction. The electrons' responses are plain r²SCAN's. The spectrum is of independent electrons on a finer mesh, with the empty bands raised by HSE06's shift. Tauc's line is fitted where α is 30,000 to 200,000 per cm, and no gap is given where it ends well below the cells' lowest transitions. The index is at 633 nm, from ε∞ in a finite field, with that spectrum's dispersion.", "check_against_measurements": {"summary": "Against measurements on dense films and bulk glasses of oxides and oxynitrides, this method's mean error, and its root-mean-square error in a change, were: density 1% low and 5% (45 cases); Young's modulus 18% low and 21% (29 cases); index 1% high and 3% (34 cases); dielectric constant κ 3% low and 37% (76 cases); Tauc gap 13% low and 23% (31 cases, and 1 with no value). Over amorphous materials of all sorts, they were 1% high and 2% for 50 bond lengths, and 1% high and 13% for 53 coordination numbers. No formation energy or thermal conductivity was compared.", "properties": {"density": {"bar": "met", "least_change_taken_as_resolved": "12%"}, "Young's modulus": {"bar": "missed, with an error in a change of 21% (23% among films), against a bar of 11% and 64% for predicting no change", "least_change_taken_as_resolved": "26%"}, "refractive index": {"bar": "missed, with an error in a change of 4.1% among films, against a bar of 3.5% and 19% for predicting no change", "least_change_taken_as_resolved": "7%"}, "dielectric constant κ": {"bar": "missed, with an error in a change of 37% (45% among films), against a bar of 15% and 90% for predicting no change", "least_change_taken_as_resolved": "57%"}, "Tauc gap": {"bar": "missed, with an error in a change of 23%, against a bar of 9% and 39% for predicting no change", "least_change_taken_as_resolved": "26%"}, "mean bond length": {"bar": "missed, with an error in a change of 2.7% among films, against a bar of 2% and 22% for predicting no change", "least_change_taken_as_resolved": "4%"}, "mean coordination number": {"bar": "missed, with an error in a change of 13% (15% among films), against a bar of 10% and 69% for predicting no change", "least_change_taken_as_resolved": "17%"}}}, "atoms_in_the_cell": {"Hf": 8, "Nb": 12, "O": 66, "Ti": 10}, "density_g_per_cm3": 5.385, "youngs_modulus_gpa": 83.497, "mean_coordination": 5.567, "mean_bond_length_angstrom": 1.991, "formation_energy_ev_per_atom": -3.212, "bulk_modulus_gpa": 75.326, "shear_modulus_gpa": 31.742, "failures": [], "structure_from_the_learned_potential": {"cubic_cell_side_angstrom": 10.797, "positions_angstrom": {"Hf": [[7.377, 0.233, 10.294], [3.585, 9.755, 10.265], [8.572, 8.51, 8.496], [0.734, 7.347, 2.462], [3.047, 6.504, 0.232], [7.139, 3.749, 10.108], [5.395, 1.328, 2.081], [6.518, 9.433, 4.682]], "Nb": [[2.319, 0.807, 7.286], [8.869, 3.748, 4.015], [9.687, 7.603, 5.719], [10.271, 2.314, 10.457], [10.195, 5.6, 10.698], [10.69, 9.938, 10.636], [1.781, 4.443, 8.169], [4.222, 4.243, 3.034], [4.432, 7.443, 7.228], [8.264, 6.807, 3.006], [5.339, 4.209, 7.338], [1.407, 10.69, 4.312]], "O": [[9.069, 6.801, 10.03], [1.128, 6.051, 0.769], [1.799, 8.942, 3.827], [1.443, 6.16, 3.973], [6.449, 5.494, 10.76], [4.636, 7.885, 0.126], [0.536, 6.075, 8.97], [2.215, 8.119, 9.987], [5.882, 2.667, 0.5], [3.047, 2.049, 10.246], [5.001, 8.698, 3.595], [5.222, 6.045, 8.116], [4.539, 5.973, 3.64], [5.456, 10.639, 9.711], [7.735, 4.994, 3.04], [8.448, 3.373, 5.734], [1.722, 10.53, 0.341], [5.938, 8.566, 6.578], [9.826, 6.226, 1.842], [4.245, 8.914, 8.365], [0.959, 10.781, 6.259], [0.498, 7.749, 6.585], [6.343, 0.132, 6.113], [10.487, 0.229, 3.711], [0.911, 4.78, 6.528], [6.443, 5.301, 6.035], [4.036, 4.97, 1.216], [5.46, 2.843, 6.026], [10.741, 0.918, 9.42], [10.797, 8.767, 1.22], [3.564, 7.554, 5.582], [8.865, 9.064, 6.455], [9.943, 7.851, 3.773], [10.736, 3.674, 3.852], [8.769, 6.717, 7.327], [8.257, 1.981, 9.92], [7.072, 0.397, 1.476], [10.622, 8.895, 8.968], [5.273, 3.398, 9.08], [3.665, 2.638, 1.753], [9.258, 5.68, 5.052], [7.317, 7.615, 1.643], [0.775, 2.377, 0.991], [2.137, 0.915, 2.946], [1.766, 2.528, 7.786], [5.405, 0.446, 3.897], [2.824, 3.775, 4.228], [0.242, 3.819, 9.51], [8.44, 2.163, 3.11], [2.957, 4.789, 9.766], [4.07, 0.12, 1.135], [2.374, 10.476, 8.705], [8.041, 10.035, 3.601], [9.731, 0.547, 0.945], [3.493, 4.277, 7.17], [5.612, 3.111, 3.302], [3.031, 0.886, 5.341], [9.042, 4.092, 0.238], [2.775, 7.447, 2.028], [8.702, 9.547, 10.358], [7.466, 4.24, 8.151], [2.677, 6.668, 7.836], [7.515, 10.334, 8.295], [6.802, 7.99, 9.269], [7.495, 7.594, 4.517], [4.356, 0.679, 7.363]], "Ti": [[5.746, 10.141, 7.788], [4.917, 1.212, 5.546], [8.082, 5.09, 6.606], [6.396, 7.255, 0.029], [2.345, 1.32, 1.175], [1.267, 4.588, 4.727], [4.075, 3.375, 10.674], [8.909, 0.454, 2.681], [1.229, 7.62, 8.386], [3.643, 7.623, 3.746]]}}, "structure_relaxed_by_dft": {"cubic_cell_side_angstrom": 10.793, "positions_angstrom": {"Hf": [[7.379, 0.232, 10.28], [3.574, 9.751, 10.264], [8.564, 8.508, 8.488], [0.736, 7.343, 2.457], [3.05, 6.498, 0.229], [7.14, 3.745, 10.106], [5.409, 1.325, 2.083], [6.526, 9.433, 4.695]], "Nb": [[2.305, 0.822, 7.309], [8.849, 3.747, 4.02], [9.68, 7.604, 5.703], [10.277, 2.33, 10.425], [10.191, 5.615, 10.689], [10.698, 9.945, 10.619], [1.779, 4.497, 8.163], [4.225, 4.231, 3.036], [4.445, 7.426, 7.235], [8.254, 6.808, 2.995], [5.33, 4.211, 7.337], [1.401, 10.666, 4.326]], "O": [[9.06, 6.817, 10.021], [1.129, 6.054, 0.76], [1.791, 8.91, 3.843], [1.437, 6.134, 3.95], [6.454, 5.508, 10.746], [4.624, 7.885, 0.119], [0.528, 6.104, 8.952], [2.193, 8.122, 10.002], [5.885, 2.648, 0.488], [3.075, 2.014, 10.239], [4.998, 8.694, 3.618], [5.225, 6.044, 8.156], [4.547, 5.966, 3.629], [5.448, 10.624, 9.713], [7.729, 4.99, 3.026], [8.414, 3.378, 5.738], [1.732, 10.536, 0.33], [5.927, 8.555, 6.574], [9.814, 6.228, 1.835], [4.237, 8.898, 8.373], [0.929, 0.054, 6.257], [0.504, 7.754, 6.568], [6.341, 0.125, 6.13], [10.486, 0.196, 3.683], [0.903, 4.808, 6.52], [6.415, 5.327, 6.041], [4.024, 4.96, 1.214], [5.484, 2.831, 6.038], [10.755, 0.928, 9.392], [0.01, 8.763, 1.204], [3.547, 7.504, 5.597], [8.856, 9.067, 6.445], [9.94, 7.837, 3.761], [10.721, 3.664, 3.869], [8.761, 6.723, 7.317], [8.265, 1.983, 9.908], [7.078, 0.389, 1.467], [10.609, 8.895, 8.955], [5.274, 3.419, 9.088], [3.667, 2.631, 1.757], [9.233, 5.675, 5.04], [7.307, 7.637, 1.645], [0.783, 2.37, 0.97], [2.151, 0.891, 2.96], [1.813, 2.574, 7.811], [5.432, 0.448, 3.905], [2.833, 3.747, 4.239], [0.234, 3.848, 9.492], [8.44, 2.142, 3.127], [2.952, 4.779, 9.764], [4.071, 0.119, 1.142], [2.337, 10.425, 8.68], [8.038, 10.017, 3.583], [9.734, 0.547, 0.925], [3.503, 4.336, 7.136], [5.627, 3.105, 3.298], [3.043, 0.805, 5.368], [9.038, 4.096, 0.236], [2.782, 7.442, 2.026], [8.706, 9.543, 10.345], [7.463, 4.245, 8.149], [2.675, 6.646, 7.861], [7.505, 10.327, 8.295], [6.785, 8.004, 9.253], [7.508, 7.598, 4.527], [4.345, 0.676, 7.384]], "Ti": [[5.728, 10.126, 7.803], [4.924, 1.202, 5.556], [8.064, 5.101, 6.604], [6.386, 7.269, 0.028], [2.353, 1.313, 1.198], [1.272, 4.573, 4.723], [4.073, 3.368, 10.666], [8.907, 0.442, 2.664], [1.237, 7.654, 8.371], [3.641, 7.612, 3.756]]}}, "run_times": ["melt and quench on the learned potential PET-MAD-S 1.6 (with VASP's single points, to correct its pressure), 6 runs (96 to 99 atoms): 4,082 to 7,681 s each on 4 vCPUs (AMD EPYC, Intel Xeon).", "r²SCAN+rVV10 relaxation in VASP, 6 runs (96 to 99 atoms): 640 to 5,056 s each on 16 vCPUs (AMD EPYC, Intel Xeon).", "r²SCAN response to a field in VASP, 4 runs (99 atoms): 1,629 to 3,220 s each on 16 vCPUs (AMD EPYC, Intel Xeon).", "r²SCAN+rVV10 force constants in VASP, 4 runs (99 atoms): 786 to 1,015 s each on 16 vCPUs (AMD EPYC).", "r²SCAN+rVV10 elastic constants in VASP, 6 runs (96 to 99 atoms): 1,270 to 1,962 s each on 16 vCPUs (AMD EPYC, Intel Xeon).", "HSE06 levels in VASP, 4 runs (99 atoms): 250 to 388 s each on 16 vCPUs (AMD EPYC, Intel Xeon).", "r²SCAN optical spectrum in VASP, 4 runs (99 atoms): 820 to 1,498 s each on 16 vCPUs (AMD EPYC, Intel Xeon).", "r²SCAN response to a field in VASP (again, by damped steps, as the Born charges had missed their sum rule) (99 atoms): 5,190 s on 16 vCPUs (AMD EPYC)."]}